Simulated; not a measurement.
{"formula": "SrMgNi(PO4)2", "space_group": "P-1", "property": "altermagnetism and spin splitting", "method": {"name": "r²SCAN+U (U = 2.4 eV on Ni)", "program": "dft", "known_error": "Its classing of a given order agreed with a second analysis for all 137 antiferromagnets in our tests, so it is as sure as the calculated order and structure."}, "notes": ["The remaining notes are on the crystal's structure and ground state.", "In our tests on oxides of divalent Mn or Ni, the gap in r²SCAN with a U was mostly too narrow, by up to 1.8 eV.", "r²SCAN+U can choose the wrong magnetic order, or give one to a crystal that really has none."], "values": {"is_altermagnet": false, "largest_spin_moment_within_a_sphere_μB": 1.7}, "structure": {"cell": {"a": 5.466, "b": 6.763, "c": 9.187, "alpha": 110.67, "beta": 101.03, "gamma": 98.06}, "sites": [["Sr", "2i", 0.2424, 0.1989, 0.4434], ["Mg", "2i", 0.4924, 0.401, 0.1565], ["Ni", "2i", 0.1414, 0.8549, 0.0596], ["P", "2i", 0.1073, 0.5723, 0.2588], ["P", "2i", 0.3449, 0.0277, 0.804], ["O", "2i", 0.1171, 0.4067, 0.0935], ["O", "2i", 0.1195, 0.9539, 0.8676], ["O", "2i", 0.1488, 0.4801, 0.7019], ["O", "2i", 0.1554, 0.8019, 0.2618], ["O", "2i", 0.2477, 0.0026, 0.6315], ["O", "2i", 0.337, 0.547, 0.3737], ["O", "2i", 0.4553, 0.1158, 0.1887], ["O", "2i", 0.5041, 0.7384, 0.0778]], "relaxed_in": "r²SCAN+U (U = 2.4 eV on Ni)", "starting_structure": "a calculated one from the Materials Project"}, "ground_state": {"method": "r²SCAN+U", "program": "dft", "energy_above_hull_meV_per_atom": 0, "magnetic_order": "antiferromagnetic"}, "notes_on_the_results": {"notes": ["In the calculated order, spins are parallel out to 3.03 Å, and opposed in all of the Ni–Ni pairs at 4.49 Å and in all at 4.63 Å. The real crystal's pattern can be another.", "It isn't an altermagnet, since a translation takes one spin's atoms to the other's, which makes the two spins' bands the same at every k-point. None of the orders that were searched is one."]}}